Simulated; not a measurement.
{"formula": "Mg3Zn4Al2", "space_group": "C2/m", "property": "relaxed structure and formation energy", "method": {"name": "r²SCAN", "program": "dft", "known_error": "On alloys and other crystals with few anions or none in our tests, it missed measured formation enthalpies by 0.05 eV per atom and volumes by 1.5% on average. Its competing phases and elements may have used any of our builds. Put on one zero, their energies agreed within 0.13 meV per atom in nine of ten, but about one magnetic run in fifty ended in another state."}, "notes": ["A learned potential took the relaxation's first steps, and DFT finished it. No distortion of lower symmetry was looked for, except any that an order of spins or orbitals brings, so the crystal may be unstable against one.", "The hull is built from a list of measured and predicted phases of these elements, in the same method. Most of those were relaxed by a learned potential and then loosely by DFT, which in a few left the potential's cell as it was.", "The states at the Fermi level are averaged over about 0.1 eV.", "A label such as Mg1 counts that element's sites, in the structure's order.", "The formation energy is relative to hcp Mg, hcp Zn and fcc Al.", "Our list of phases has no other structure of this formula, so none was compared."], "values": {"formation_energy_eV_per_atom": -0.045, "energy_above_hull_meV_per_atom": 69, "cohesive_energy_eV_per_atom": 2.07, "band_gap_eV": 0.0, "states_at_fermi_level_per_eV_per_atom": 0.33, "unenhanced_sommerfeld_coefficient_mJ_per_K2_per_mol_of_atoms": 0.77, "density_g_per_cm3": 4.14, "volume_Å3_per_atom": 17.31, "magnetic_order": "none", "dimensions_of_bonding": 3, "is_polar": false, "nearest_neighbours_Å": {"Zn–Zn": 2.53, "Zn–Al": 2.55, "Mg–Zn": 2.81}, "neighbours": {"Mg1": "8 Zn (4 at 2.87, 2 at 3.05 and 2 at 3.13 Å), 4 Al at 2.97 Å and 2 Mg at 3.12 Å", "Mg2": "8 Zn at 2.81 to 3.06 Å, 4 Al (1 at 2.91, 2 at 2.98 and 1 at 3.08 Å) and 2 Mg at 3.12 and 3.14 Å", "Zn1": "1 Zn at 2.53 Å, 3 Al (2 at 2.55 and 1 at 2.92 Å) and 6 Mg at 2.90 to 3.13 Å", "Zn2": "2 Zn at 2.53 Å, 2 Al at 2.56 and 2.93 Å and 6 Mg at 2.81 to 3.06 Å", "Al": "5 Zn (3 at 2.55 to 2.56 and 2 at 2.92 to 2.93 Å) and 6 Mg at 2.91 to 3.08 Å"}, "lowest_mixture_of_other_formulas": [{"formula": "MgZn2", "space_group": "P6_3/mmc", "share_of_atoms": 0.667, "formation_energy_eV_per_atom": -0.165, "structure_is_from": "the Materials Project"}, {"formula": "MgAl2", "space_group": "P6_3/mmc", "share_of_atoms": 0.333, "formation_energy_eV_per_atom": -0.012, "structure_is_from": "the Materials Project"}], "energy_above_that_mixture_meV_per_atom": 69}, "structure": {"cell": {"a": 9.787, "b": 4.363, "c": 8.276, "beta": 118.13}, "sites": [["Mg", "2a", 0, 0, 0], ["Mg", "4i", 0.3365, 0, 0.3264], ["Zn", "4i", 0.0767, 0, 0.4127], ["Zn", "4i", 0.298, 0, 0.9674], ["Al", "4i", 0.388, 0, 0.7234]], "relaxed_in": "r²SCAN", "before_relaxation": {"source": "a calculated one from the Alexandria database", "space_group": "C2/m", "cell": {"a": 9.938, "b": 4.481, "c": 8.299, "beta": 119.92}, "sites": [["Mg", "2a", 0, 0, 0], ["Mg", "4i", 0.337, 0, 0.3275], ["Zn", "4i", 0.0699, 0, 0.4039], ["Zn", "4i", 0.2908, 0, 0.9589], ["Al", "4i", 0.3847, 0, 0.7184]]}}, "notes_on_the_results": {"notes": ["No lower state came from starting with parallel spins."]}, "run_times": {"relaxation_and_ground_state": ["The learned potential PET-MAD, first guess at the structure, which DFT may not use (9 atoms): 9 s on 4 vCPUs (AMD EPYC).", "r²SCAN single point, 2 runs (9 atoms): 8 s (72 k-points, spin-polarised) and 8 s (240 k-points, light settings) on 4 vCPUs (AMD EPYC).", "r²SCAN single point, 3 runs (9 atoms): from 8 s to 9 s (both of those: 240 k-points, spin-polarised, light settings) on 16 vCPUs (AMD EPYC), summing to 26 s.", "r²SCAN relaxation, 2 runs (9 atoms): 15 s (240 k-points, 7 steps) and 16 s (576 k-points, 6 steps) on 16 vCPUs (AMD EPYC).", "r²SCAN single point with band energies (9 atoms, 288 k-points, bands at 414 k-points): 13 s on 16 vCPUs (AMD EPYC).", "Together these used 20 vCPU-minutes."]}}